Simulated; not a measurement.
{"formula": "RbPb2Br5", "space_group": "I4/mcm", "property": "relaxed structure and ground state", "method": {"name": "B3LYP", "program": "dft", "in_general": "The crystal is relaxed with density functional theory in a plane-wave PAW code, using B3LYP, a hybrid functional that was fitted to molecules, with a fifth of exact exchange, with spin. DFT starts from a learned potential's guess (PET-MAD or PET-OMat) where that lies near the starting structure, and from the starting structure too where the guess goes far. A few collinear magnetic orders are tried wherever a moment survives, and the relaxation keeps the starting symmetry unless such an order lowers it. All this is at 0 K, for perfectly ordered crystals, without zero-point energy, spin–orbit coupling, a Hubbard U or long-range dispersion forces. Here r²SCAN relaxes each crystal first and searches its magnetic orders. B3LYP then relaxes it again on a coarser k-mesh, and its energy is corrected to the usual mesh by the change that r²SCAN shows between the two. In HSE06, where we tested it, that leaves an error of about 2 meV per atom in an insulator, and up to 20 in a metal. Where both functionals give a crystal no moments and a gap of over 0.15 eV, and r²SCAN shows that the coarser mesh displaces its structure, that is corrected in the same way.", "caveats": ["Spin–orbit coupling, which is left out, may narrow this gap. In our tests on 186 insulators with lead, pooled over methods from PBE and r²SCAN to hybrids and G₀W₀, it took 0.3 eV off the gap in the median, and up to 1.4."]}, "values": {"volume_Å3_per_atom": 37.65, "density_g_per_cm3": 4.96, "formation_energy_eV_per_atom": -1.3, "band_gap_eV": 4.23, "least_direct_gap_eV": 4.42, "magnetic_order": "none"}, "structure": {"cell": {"a": 8.764, "c": 15.687}, "sites": [["Rb", "4a", 0, 0, 0.25], ["Pb", "8h", 0.1773, 0.6773, 0], ["Br", "4c", 0, 0, 0], ["Br", "16l", 0.1574, 0.6574, 0.3708]], "relaxed_in": "B3LYP", "starting_structure": "a measured one from the Crystallography Open Database", "before_relaxation": {"space_group": "I4/mcm", "cell": {"a": 8.41, "c": 14.5}, "sites": [["Rb", "4a", 0, 0, 0.25], ["Pb", "8h", 0.158, 0.658, 0], ["Br", "4c", 0, 0, 0], ["Br", "16l", 0.163, 0.663, 0.365]]}}, "measured": ["Measured at an unlisted temperature: a = 8.410 Å and c = 14.500 Å (Journal of the Chemical Society, page 119, 1937; COD 1010211). Cells that old were often given in kX units, and so may be 0.2% too short. The relaxed volume is 17.5% larger. In the measured cell, the relaxed fractional coordinates put every atom within 0.23 Å of its measured place."], "notes_on_the_results": {"notes": ["Relaxed RbPb₂Br₅: space group I4/mcm, 16 atoms in the primitive cell, 37.65 Å³ per atom, 4.96 g/cm³", "Neighbours: Rb has 10 Br (8 at 3.81 and 2 at 3.92 Å). Pb has 4 Br (2 at 2.88 and 2 at 3.23 Å) [PbBr₄, all to one side, with angles of 79, 89 and 148°; 4 more Br at 3.57 Å]. Br1 has 4 Pb at 3.23 Å and 2 Rb at 3.92 Å. Br2 has 1 Pb at 2.88 Å and 2 Rb at 3.81 Å.", "Formation energy: −1.300 eV per atom, from bcc Rb (space group Im-3m), fcc Pb (space group Fm-3m) and solid Br₂ (space group Cmce).", "Magnetism: no moments.", "r²SCAN had relaxed the crystal to 33.36 Å³ per atom.", "Band gap (B3LYP): 4.23 eV, indirect, from a point near k = (0.52, 0.01, 0.03) to the zone-boundary point k = (0, 0, 1). The least direct gap is 4.42 eV, at the zone-boundary point k = (0, 0, 1). Spin–orbit coupling, which is left out, may narrow this gap. In our tests on 186 insulators with lead, pooled over methods from PBE and r²SCAN to hybrids and G₀W₀, it took 0.3 eV off the gap in the median, and up to 1.4. On this structure r²SCAN's gap is 3.40 eV, and its least direct gap is 3.53 eV. Here k is in the reciprocal axes of the conventional cell."]}, "run_times": {"this_calculation": ["r²SCAN single point, 4 runs (16 atoms): from 9 s (2×2×2 k-mesh) to 19 s (16 k-points, spin-polarised) on 4 vCPUs (Intel Xeon), summing to 63 s.", "r²SCAN relaxation (16 atoms, 16 k-points, 5 steps): 23 s on 4 vCPUs (Intel Xeon).", "B3LYP relaxation (16 atoms, 2×2×2 k-mesh, 6 steps): 32 s on 16 vCPUs (AMD EPYC).", "r²SCAN single point with band energies, 2 runs (16 atoms, 16 k-points): 5 s (bands at 31 k-points) and 15 s (bands at 38 k-points) on 16 vCPUs (AMD EPYC).", "r²SCAN single point with band energies, 2 runs (16 atoms, 16 k-points, bands at 15 k-points): 16 to 19 s each on 4 vCPUs (Intel Xeon).", "B3LYP single point with band energies (16 atoms, 16 k-points, bands at 1 k-point): 28 s on 16 vCPUs (AMD EPYC).", "Together these used 29 vCPU-minutes."]}}